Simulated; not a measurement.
{"formula": "Sr7Ca3", "space_group": "C2/m", "property": "electric field gradients and quadrupole couplings", "method": {"name": "r²SCAN", "program": "dft", "known_error": "In our tests on 74 crystals, 83 quadrupole couplings of various elements lay typically 10% from the measured ones, and within 25% four times in five, though small ones can be far off."}, "notes": ["The gradients are for atoms at rest. Vzz is the tensor's principal value of largest size. A coupling is the size of eQVzz/h, for the isotope's tabulated quadrupole moment Q (Stone, IAEA, INDC(NDS)-0833, 2021). A site's number counts its element's sites in the structure's order."], "caution": "Some of these results are doubtful; see the notes after them.", "values": {"sites": {"Sr1": {"Vzz_1e21_V_per_m2": -0.95, "asymmetry": 0.26, "isotope": "87Sr", "quadrupole_coupling_size_MHz": 6.98, "highest_NQR_line_MHz": 1.16}, "Sr2": {"Vzz_1e21_V_per_m2": 1.12, "asymmetry": 0.5, "isotope": "87Sr", "quadrupole_coupling_size_MHz": 8.25, "highest_NQR_line_MHz": 1.35}, "Sr3": {"Vzz_1e21_V_per_m2": 1.55, "asymmetry": 0.48, "isotope": "87Sr", "quadrupole_coupling_size_MHz": 11.4, "highest_NQR_line_MHz": 1.87}, "Sr4": {"Vzz_1e21_V_per_m2": -1.45, "asymmetry": 0.94, "isotope": "87Sr", "quadrupole_coupling_size_MHz": 10.7, "highest_NQR_line_MHz": 1.64}, "Ca1": {"Vzz_1e21_V_per_m2": 0.29, "asymmetry": 0.49, "Vzz_axis": "along b", "isotope": "43Ca", "quadrupole_coupling_size_MHz": 0.285, "highest_NQR_line_MHz": 0.06}, "Ca2": {"Vzz_1e21_V_per_m2": -0.41, "asymmetry": 0.47, "Vzz_axis": "at 37° to its shortest bond (to Ca)", "isotope": "43Ca", "quadrupole_coupling_size_MHz": 0.401, "highest_NQR_line_MHz": 0.084}}}, "structure": {"cell": {"a": 23.766, "b": 4.781, "c": 9.297, "beta": 101.28}, "sites": [["Sr", "2a", 0, 0, 0], ["Sr", "4i", 0.2032, 0, 0.6103], ["Sr", "4i", 0.4001, 0, 0.2007], ["Sr", "4i", 0.3983, 0, 0.6987], ["Ca", "2c", 0, 0, 0.5], ["Ca", "4i", 0.2015, 0, 0.0916]], "relaxed_in": "r²SCAN", "starting_structure": "a calculated one from the Alexandria database"}, "ground_state": {"method": "r²SCAN", "program": "dft", "energy_above_hull_meV_per_atom": 10, "magnetic_order": "none"}, "notes_on_the_results": {"notes": ["At Sr1, Sr2, Sr3 and Sr4, a coarser mesh of k-points may change the gradient by up to a quarter, or by 0.04 × 10²¹ V/m² where it is small.", "Where the asymmetry is near 1, Vzz's sign and axis say little.", "The remaining notes are on the crystal's structure and ground state.", "The crystal's relaxation moved far from the starting structure.", "No moments are counted, by the atomic spheres and the net moment, but the run that gives the ground state's energy is spin-polarised, which the real crystal may not be. Its spin density's absolute value adds up to 0.44 μB per atom. Other results here may be for a state without spin."]}, "run_times": {"this_property": ["r²SCAN single point with electric field gradients, 2 runs (10 atoms): 17 s (392 k-points) and 37 s (864 k-points) on 16 vCPUs (AMD EPYC)."]}}